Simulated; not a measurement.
{"formula": "Ca2VH6", "space_group": "Fm-3m", "property": "refractive index and optical absorption", "method": {"name": "r²SCAN by independent particles, moved to HSE06's gap, without excitons, local fields, phonons or spin–orbit coupling", "program": "dft", "known_error": "We have no test on magnets, and in our tests on 54 other crystals with direct gaps over 1.2 eV, it missed the refractive index measured below the gap by 3% on average."}, "notes": ["In a magnet one shift for all transitions is crude, and those within an ion's own shell, which colour many such crystals, are missing. Its magnetic order, with its orbitals, has less symmetry than the given structure, and so adds to any difference between polarisations. Domains, or warmth, would average that part out.", "HSE06 can open a false gap in a magnetic chalcogenide, pnictide or intermetallic compound of V, Cr, Fe, Co or Ni that is really a metal, or make a real gap far too wide: in one of our tests three times the measured one.", "The onsets share the error of HSE06's gap. In our tests on 44 magnetic insulators of 3d metals, HSE06 missed the measured gap, mostly an edge of absorption, by 0.7 eV on average, and was usually too wide.", "The remaining notes are on the crystal's structure and ground state.", "r²SCAN can choose the wrong magnetic order, or give one to a crystal that really has none."], "caution": "Some of these results are doubtful; see the notes after them.", "structure": {"cell": {"a": 7.294}, "sites": [["Ca", "8c", 0.25, 0.25, 0.25], ["V", "4a", 0, 0, 0], ["H", "24e", 0.2455, 0, 0]], "relaxed_in": "r²SCAN", "starting_structure": "a calculated one from the Alexandria database"}, "values": {"refractive_index_at_long_wavelengths": 2.04, "electronic_permittivity": 4.15, "refractive_index_at_589_nm": 2.12, "abbe_number": 15, "onset_of_direct_absorption_at_1_per_μm_eV": 3.32, "onset_above_band_gap_eV": 0.31, "onset_of_direct_absorption_at_10_per_μm_eV": 3.45, "direct_absorption_at_589_nm_per_μm": 0, "efficiency_of_an_ideal_solar_cell_0.5_μm_thick_by_direct_absorption_percent": 2.3}, "ground_state": {"method": "r²SCAN", "program": "dft", "energy_above_hull_meV_per_atom": 4, "magnetic_order": "antiferromagnetic"}, "notes_on_the_results": {"notes": ["Every transition is moved up by 1.11 eV, which makes the least direct gap 3.01 eV, as in HSE06. That is also its band gap.", "The transition across r²SCAN's least direct gap is forbidden or nearly so: its Kane energy 2|p|²/m is under 0.01 eV. The first transition at that point whose mean Kane energy is 1 eV or more lies 2.51 eV higher.", "Direct absorption that is under 1 per μm, but can still matter in a thick piece, begins at the least direct gap of 3.01 eV.", "The polarisations' onsets lie close together: their spread, from where one reaches 1 per μm to where all do, is 0.02 eV.", "Up to 10 eV, the mean ε₂, smoothed by 0.1 eV, has peaks of 3.0 at 3.6 eV, 4.9 at 5.4 eV, 9.4 at 7.8 eV and 4.3 at 9.4 eV.", "Sunlight (AM1.5G) offers 1.8 mA/cm² above the band gap of 3.01 eV, of which a film 500 nm thick on a mirror, with no reflection at its front, absorbs 0.9. With only the radiative loss of a perfect absorber with that gap, a film's efficiency would be 2.3%.", "The order of its spins splits polarisations that the given structure makes alike, so the spread of the onsets is unsure, and the birefringence may owe something to that order.", "The remaining notes are on the crystal's structure and ground state.", "Without a U, the gap in r²SCAN of a compound with moments on an open d shell can be several times too narrow."]}, "run_times": {"this_property": ["HSE06 single point with band energies (36 atoms, 16 k-points, bands at 2 k-points, spin-polarised): 42 s on 16 vCPUs (Intel Xeon).", "r²SCAN single point with independent-particle optics (36 atoms, 128 k-points, 230 bands, k·p interpolation between the k-points, spin-polarised): 2.0 min on 16 vCPUs (Intel Xeon).", "r²SCAN single point with independent-particle optics (36 atoms, 128 k-points, 1 k-point for the optics, 108 empty bands, spin-polarised): 31 s on 16 vCPUs (Intel Xeon).", "Together these used 51 vCPU-minutes."]}}